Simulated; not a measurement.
{"material": "amorphous Ge₂₅Se₆₃Te₁₂", "nominal_atomic_percent": {"Ge": 25.0, "Se": 63.0, "Te": 12.0}, "how_its_cells_were_made": "A learned potential (a NEP) cooled 6 melts of about 100 atoms (starting temperature 1200 K) at 0.7 K/ps, under 0.3 GPa, and another, PET-MAD, annealed them. VASP, in r²SCAN+rVV10 without spin, then relaxed each glass's atoms and volume at 0 K. The melts were cooled under a load, which was chosen to bring six trial glasses near their measured densities. So fast a quench leaves more disorder than a real glass has, and the composition may really crystallise or unmix.", "cell": "Number 3 of 6. One cell's values scatter about the glass's.", "atoms_in_the_cell": {"Ge": 25, "Se": 63, "Te": 12}, "structure": {"method": "A learned potential's quench, last relaxed in r²SCAN+rVV10 by our DFT code.", "cubic_cell_side_angstrom": 14.613, "positions_angstrom": {"Ge": [[3.24, 5.46, 6.0], [10.53, 3.48, 9.55], [4.11, 1.47, 9.64], [3.5, 9.7, 11.8], [13.47, 1.07, 9.95], [8.18, 9.11, 9.51], [8.63, 13.67, 6.94], [10.36, 7.05, 9.49], [2.33, 0.08, 0.15], [13.66, 8.25, 10.65], [5.96, 4.31, 1.1], [13.29, 14.15, 13.41], [4.56, 2.6, 3.83], [8.56, 12.11, 3.95], [13.46, 4.95, 4.36], [7.62, 1.48, 8.45], [4.68, 8.15, 8.65], [10.85, 6.47, 1.93], [9.35, 9.72, 1.55], [1.08, 7.48, 8.46], [9.92, 14.34, 14.55], [11.11, 2.48, 12.95], [4.83, 2.38, 12.86], [3.83, 13.8, 2.68], [14.15, 7.72, 2.37]], "Se": [[13.39, 13.19, 3.59], [7.63, 4.25, 2.82], [5.37, 6.0, 7.53], [6.99, 12.48, 5.71], [4.29, 13.39, 0.37], [8.96, 8.47, 14.2], [0.64, 9.79, 2.42], [0.87, 4.4, 3.18], [13.67, 8.72, 8.3], [12.13, 0.18, 0.78], [11.07, 3.22, 0.58], [2.77, 8.9, 7.51], [13.45, 1.75, 12.39], [12.07, 12.87, 11.82], [0.82, 6.65, 10.65], [12.35, 7.88, 0.79], [10.79, 12.74, 6.42], [5.89, 6.33, 14.46], [2.93, 3.47, 10.26], [0.77, 13.14, 13.79], [8.12, 6.89, 10.35], [2.49, 2.01, 13.41], [11.33, 4.63, 3.36], [5.42, 1.81, 7.68], [11.17, 5.29, 8.11], [4.91, 11.59, 11.74], [1.84, 0.47, 2.46], [0.52, 2.07, 8.79], [11.22, 4.39, 11.61], [0.3, 5.72, 1.32], [3.69, 11.8, 3.9], [10.08, 8.94, 8.09], [8.19, 3.28, 9.87], [11.53, 7.73, 11.48], [14.39, 9.96, 12.11], [1.56, 10.61, 10.72], [13.66, 13.32, 10.1], [11.34, 1.35, 8.94], [5.5, 0.46, 3.77], [6.31, 9.8, 8.19], [9.63, 14.22, 3.46], [3.52, 6.69, 3.94], [8.01, 13.87, 9.22], [3.83, 3.6, 1.81], [6.27, 3.92, 4.74], [10.18, 10.82, 5.18], [8.35, 0.32, 1.62], [9.47, 0.86, 12.49], [7.42, 10.98, 2.23], [5.56, 0.7, 11.36], [13.25, 3.42, 6.15], [1.21, 5.46, 7.25], [4.68, 4.37, 11.62], [8.79, 1.37, 6.4], [9.56, 8.03, 3.23], [10.0, 12.08, 13.91], [3.42, 9.33, 14.19], [8.65, 10.74, 11.16], [6.7, 2.54, 14.29], [4.45, 7.64, 10.92], [13.63, 7.31, 4.66], [11.17, 11.28, 1.28], [9.65, 5.19, 0.26]], "Te": [[0.9, 11.74, 6.69], [2.38, 14.2, 9.19], [4.34, 12.19, 9.19], [7.03, 7.01, 5.8], [7.11, 9.85, 12.96], [14.14, 14.14, 5.92], [12.31, 1.59, 4.62], [3.26, 13.02, 6.24], [13.11, 10.71, 3.75], [2.72, 2.89, 5.62], [3.35, 6.87, 0.09], [5.14, 8.53, 4.58]]}}, "density": {"method": "The volume that VASP's r²SCAN+rVV10 gave after the learned potential's quench.", "known_error": "It was about 4% under the measured density in 32 chalcogenide glasses and films.", "g_per_cm3": 4.43}, "thermal_conductivity": {"method": "Calculated by the harmonic theory of Allen and Feldman, in r²SCAN+rVV10 without spin, by our plane-wave PAW DFT code. That relaxed the cell's atoms again at its volume, to 0.003 eV/Å, and found its force constants by perturbation theory, at 300 eV and Γ. They were interpolated to 4×4×4 wavevectors. The long-ranged forces of the Born charges are left out in this cell, where the filled and empty levels at that k-point, which may be a defect's, lie within 0.5 eV, and the levels there are smeared by 0.05 eV. A mode's diffusivity sums its couplings to the others by the heat flux, and we gave that sum's delta function a Gaussian's standard deviation of 0.37 meV, which is four spacings of the lower half of the modes. The modes have Bose–Einstein statistics, and the structure is frozen at every temperature. Anharmonicity, the long free paths of sound waves, any electrons' heat and a film's interfaces are left out.", "known_error": "It usually reads low, and it failed its check on changes. For about 35 chalcogenide glasses and films at room temperature, it gave a median of about 0.75 of the measured value, and 0.6 to 1.15 for eight in ten. Most bulk selenides read about 0.7, as did Ge₂Sb₂Te₅, the best-measured film, while one laboratory's films and two Te-rich glasses mostly read high. It followed the changes among bulk Ge–Ga–Se glasses, but among like tellurides it did worse than assuming none. Other temperatures are unchecked, and many such glasses soften or crystallise below 600 K.", "at_300_k_w_per_m_k": 0.137, "along_x_y_and_z_at_300_k_w_per_m_k": [0.142, 0.141, 0.129], "by_temperature_w_per_m_k": {"100 K": 0.124, "150 K": 0.131, "200 K": 0.135, "250 K": 0.136, "300 K": 0.137, "400 K": 0.138, "500 K": 0.139, "600 K": 0.139}}, "run_times": ["r²SCAN+rVV10 relaxation, perturbation theory and Allen–Feldman sums in our DFT code (100 atoms): 1,205 s on 16 vCPUs (AMD EPYC)."]}